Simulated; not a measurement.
{"material": "amorphous Si₀.₉Nb₀.₁O₂.₀₅ on Si", "family": "amorphous insulators on silicon, germanium and other cubic channels", "design": {"channel": "Si", "host": "Si", "guest": "Nb", "share": 0.1, "nitrogen": 0}, "what": "one periodic stack of amorphous Si₀.₉Nb₀.₁O₂.₀₅ and Si(001), with two interfaces", "formula": "Nb4O100Si125", "method": "A stack is periodic, with two abrupt interfaces on Si(001), and has no native oxide, interlayer, hydrogen or fixed charge. The insulator has just enough extra anions to take the electrons of the faces' cut bonds. The insulator was melted and quenched between the faces by the learned potential PET-MAD, with every mass set to 25 u, under restraints that keep the channel whole, its back bonds free of anions, the anions apart and the film unpolarised. Then r²SCAN relaxed it for up to about eight steps at one k-point, with the channel's inner planes held, and lined up the two sides by the potentials at their atoms. The insulator's edges are medians over 6 cells of the glass alone, which PET-MAD quenched and r²SCAN relaxed. They are from PBE0 with 1/ε∞ of exact exchange, in one snapshot of PET-MAD's zero-point and 300 K vibrations. The channel's edges are HSE06's at r²SCAN's lattice, with the valence edge raised as spin–orbit coupling raises r²SCAN's. The code is our DFT code, but for the channel's lattice and spin–orbit shift and the glass's ε∞, which are VASP's.", "check_against_measurements": {"summary": "This method failed its check, against internal photoemission from one group on 12 channels and photoemission from seven groups on silicon. Between channels, a change in the insulator's conduction edge over the channel's valence edge was 0.68 eV off (root mean square), where 0.5 was allowed and predicting no change gives 0.70. A change of insulator was 0.69 eV off for electrons, against 0.64, and 0.87 for holes, against 0.92. Without silica, both were about twice as far off as predicting no change. Against internal photoemission, the conduction edges of insulators other than silica lay 0.5 eV too low on silicon, on average, and 0.5 eV too high on germanium. Barriers for holes were 0.7 eV too high on average, and Al₂O₃'s and HfO₂'s on silicon 0.9 to 2.3 eV too high. Nine of the alloy channels weren't compared, SiGe among them. The channel's gap, which the barrier for electrons subtracts, is unchecked, as are the density, the permittivity and the bonds.", "properties": {}}, "caveats": ["The potential feels no long-range field, and it sets where the ions near the interface end up, and so the interface's dipole. Melting eight pairs again in r²SCAN moved their mean barriers by up to 0.7 eV, and the standard errors leave that out.", "A stack has a gap if r²SCAN gives it over 0.3 eV at its one k-point. The others are averaged in, and the mean is unsound if they are the majority.", "By our own rule, a cell is partly crystallised if its cations' strongest Bragg peak is over half a perfect crystal's. Glassy ones have 0.15 to 0.4 of it, and some lie between.", "The hybrid's gaps of these glasses can miss those of real films by about 2 eV either way. Silica's is 9.9 eV against a measured 8.9 (Afanas'ev and Stesmans, 2000)."], "against_photoemission": "This very pair wasn't compared. In the check's SiO₂ on Si, the insulator's conduction edge over the channel's valence edge is 0.11 eV below the median of 3 series of measurements (whose values span 0.2 eV), and the barrier for holes is 1.13 eV above the median of 5 series of measurements (whose values span 0.5 eV). This design may miss by another amount.", "this_stack": {"electron_barrier_ev": 1.41, "hole_barrier_ev": 6.079, "r2scan_gap_at_one_k_point_ev": 0.08}, "mean_of_all_stacks": {"electron_barrier_ev": 2.1, "hole_barrier_ev": 5.392, "percent_with_a_gap": 60.0}, "partly_crystallised": false, "strongest_bragg_peak_of_the_cations": 0.249, "mean_atom_of_the_channel_faces": {"bonds_to_insulator_anions": 2.188, "bonds_to_insulator_cations": 0.062, "bonds_along_the_face": 0.0, "share_with_under_four_bonds": 0.0}, "largest_force_left_ev_angstrom": 0.078, "quench_ps": 13.8, "structure_from_learned_potential": {"lattice_angstrom": [[10.88, 0.0, 0.0], [0.0, 10.88, 0.0], [0.0, 0.0, 31.904]], "sites_fractional": [["Si", 0.0229, 0.0249, 0.4214], ["Si", 0.2433, 0.2145, 0.4442], ["Si", 0.0335, 0.5087, 0.4233], ["Si", 0.2422, 0.7131, 0.4264], ["Si", 0.5194, 0.0221, 0.4169], ["Si", 0.7186, 0.2375, 0.4207], ["Si", 0.5193, 0.5494, 0.4271], ["Si", 0.7529, 0.7123, 0.4455], ["Si", 0.1452, 0.3631, 0.3843], ["Si", 0.3646, 0.1357, 0.3836], ["Si", 0.1342, 0.8717, 0.3867], ["Si", 0.3746, 0.621, 0.3788], ["Si", 0.6162, 0.3909, 0.385], ["Si", 0.8751, 0.1328, 0.3821], ["Si", 0.617, 0.8832, 0.3749], ["Si", 0.8788, 0.6274, 0.389], ["Si", 0.0052, 0.256, 0.3412], ["Si", 0.2516, 0.9995, 0.3417], ["Si", 0.0012, 0.7518, 0.3436], ["Si", 0.2485, 0.4946, 0.3393], ["Si", 0.497, 0.2562, 0.3421], ["Si", 0.7562, 0.0034, 0.3395], ["Si", 0.4972, 0.7489, 0.3382], ["Si", 0.7529, 0.5057, 0.3431], ["Si", 0.125, 0.125, 0.2984], ["Si", 0.375, 0.375, 0.2984], ["Si", 0.125, 0.625, 0.2984], ["Si", 0.375, 0.875, 0.2984], ["Si", 0.625, 0.125, 0.2984], ["Si", 0.875, 0.375, 0.2984], ["Si", 0.625, 0.625, 0.2984], ["Si", 0.875, 0.875, 0.2984], ["Si", 0.0, 0.0, 0.2558], ["Si", 0.25, 0.25, 0.2558], ["Si", 0.0, 0.5, 0.2558], ["Si", 0.25, 0.75, 0.2558], ["Si", 0.5, 0.0, 0.2558], ["Si", 0.75, 0.25, 0.2558], ["Si", 0.5, 0.5, 0.2558], ["Si", 0.75, 0.75, 0.2558], ["Si", 0.125, 0.375, 0.2131], ["Si", 0.375, 0.125, 0.2131], ["Si", 0.125, 0.875, 0.2131], ["Si", 0.375, 0.625, 0.2131], ["Si", 0.625, 0.375, 0.2131], ["Si", 0.875, 0.125, 0.2131], ["Si", 0.625, 0.875, 0.2131], ["Si", 0.875, 0.625, 0.2131], ["Si", 0.0, 0.25, 0.1705], ["Si", 0.25, 0.0, 0.1705], ["Si", 0.0, 0.75, 0.1705], ["Si", 0.25, 0.5, 0.1705], ["Si", 0.5, 0.25, 0.1705], ["Si", 0.75, 0.0, 0.1705], ["Si", 0.5, 0.75, 0.1705], ["Si", 0.75, 0.5, 0.1705], ["Si", 0.125, 0.125, 0.1279], ["Si", 0.375, 0.375, 0.1279], ["Si", 0.125, 0.625, 0.1279], ["Si", 0.375, 0.875, 0.1279], ["Si", 0.625, 0.125, 0.1279], ["Si", 0.875, 0.375, 0.1279], ["Si", 0.625, 0.625, 0.1279], ["Si", 0.875, 0.875, 0.1279], ["Si", 0.0007, 0.9991, 0.084], ["Si", 0.248, 0.2548, 0.0838], ["Si", 0.9992, 0.4992, 0.0851], ["Si", 0.252, 0.754, 0.0843], ["Si", 0.4965, 0.001, 0.0852], ["Si", 0.7567, 0.2499, 0.0829], ["Si", 0.5009, 0.4963, 0.0841], ["Si", 0.7525, 0.7509, 0.0871], ["Si", 0.1092, 0.3665, 0.0419], ["Si", 0.3794, 0.1315, 0.0411], ["Si", 0.1305, 0.8832, 0.04], ["Si", 0.3746, 0.6237, 0.0425], ["Si", 0.6334, 0.3768, 0.0398], ["Si", 0.8826, 0.1224, 0.0382], ["Si", 0.6252, 0.8715, 0.0461], ["Si", 0.8772, 0.633, 0.0435], ["Si", 0.0039, 0.1621, 0.9765], ["Si", 0.2394, 0.0302, 0.9973], ["Si", 0.0188, 0.7384, 0.0], ["Si", 0.212, 0.5205, 0.0061], ["Si", 0.5318, 0.2269, 0.9987], ["Si", 0.7262, 0.0095, 0.002], ["Si", 0.5327, 0.724, 0.0031], ["Si", 0.7418, 0.5268, 0.9995], ["O", 0.4362, 0.5374, 0.6068], ["Si", 0.8235, 0.1782, 0.8073], ["O", 0.1555, 0.565, 0.896], ["O", 0.3297, 0.719, 0.7226], ["Si", 0.5366, 0.842, 0.8604], ["Si", 0.4217, 0.6174, 0.4911], ["O", 0.2047, 0.5065, 0.5958], ["O", 0.0972, 0.2915, 0.6173], ["O", 0.9229, 0.6461, 0.7651], ["Si", 0.0059, 0.192, 0.6373], ["O", 0.9853, 0.0393, 0.9475], ["O", 0.3285, 0.7189, 0.4691], ["O", 0.047, 0.1595, 0.6862], ["O", 0.5321, 0.6955, 0.8503], ["O", 0.7833, 0.0424, 0.8232], ["O", 0.1721, 0.3039, 0.4808], ["Si", 0.2505, 0.4715, 0.8], ["Si", 0.7997, 0.2152, 0.5078], ["O", 0.4001, 0.3217, 0.6445], ["O", 0.1428, 0.8972, 0.5568], ["O", 0.0581, 0.4034, 0.5443], ["O", 0.3211, 0.9661, 0.6056], ["O", 0.4171, 0.1255, 0.7927], ["Si", 0.2784, 0.5813, 0.9232], ["Si", 0.1922, 0.6732, 0.7368], ["O", 0.7608, 0.8592, 0.4585], ["Si", 0.9424, 0.604, 0.7179], ["O", 0.2991, 0.9615, 0.9559], ["O", 0.4511, 0.9318, 0.7411], ["O", 0.6997, 0.5172, 0.5529], ["O", 0.6286, 0.1156, 0.9871], ["O", 0.5543, 0.9077, 0.6021], ["O", 0.8207, 0.4807, 0.9586], ["Si", 0.5798, 0.3858, 0.7207], ["Si", 0.0392, 0.3442, 0.4984], ["O", 0.427, 0.8508, 0.6663], ["O", 0.7358, 0.3238, 0.9056], ["O", 0.5248, 0.3641, 0.5352], ["O", 0.7678, 0.5455, 0.8134], ["O", 0.9601, 0.2074, 0.8259], ["O", 0.9502, 0.4499, 0.7157], ["Si", 0.4237, 0.9774, 0.7886], ["Si", 0.4962, 0.4354, 0.6371], ["O", 0.4905, 0.806, 0.9628], ["Si", 0.3219, 0.582, 0.5783], ["O", 0.209, 0.5384, 0.757], ["O", 0.9478, 0.2282, 0.5055], ["O", 0.8195, 0.797, 0.8179], ["O", 0.3626, 0.904, 0.5278], ["Nb", 0.5662, 0.2644, 0.8975], ["O", 0.9687, 0.9726, 0.4654], ["O", 0.9506, 0.2745, 0.9481], ["Si", 0.1633, 0.9175, 0.7766], ["Si", 0.4651, 0.5652, 0.8545], ["O", 0.5054, 0.2584, 0.7152], ["O", 0.7363, 0.8484, 0.6523], ["Si", 0.6538, 0.7993, 0.6115], ["O", 0.8839, 0.887, 0.5344], ["O", 0.8448, 0.1859, 0.7553], ["O", 0.5928, 0.4392, 0.7673], ["O", 0.899, 0.916, 0.886], ["Si", 0.6782, 0.6504, 0.5325], ["O", 0.1209, 0.1325, 0.4299], ["O", 0.272, 0.2957, 0.5606], ["O", 0.1308, 0.6171, 0.4376], ["O", 0.0629, 0.9989, 0.8021], ["O", 0.773, 0.938, 0.9596], ["Si", 0.6954, 0.7228, 0.6796], ["Si", 0.8689, 0.6576, 0.8119], ["O", 0.949, 0.4312, 0.8879], ["O", 0.3555, 0.5586, 0.8204], ["O", 0.7459, 0.2895, 0.4678], ["O", 0.722, 0.355, 0.7071], ["Si", 0.1594, 0.1297, 0.7194], ["O", 0.2829, 0.7273, 0.9331], ["O", 0.1538, 0.1485, 0.9824], ["Si", 0.2841, 0.8703, 0.5688], ["O", 0.9687, 0.795, 0.9551], ["O", 0.2906, 0.9249, 0.8017], ["O", 0.5881, 0.7432, 0.7153], ["O", 0.7684, 0.6496, 0.4918], ["O", 0.9854, 0.0744, 0.6085], ["O", 0.8766, 0.2563, 0.6518], ["O", 0.1357, 0.7751, 0.7689], ["Si", 0.4025, 0.0183, 0.4998], ["O", 0.4713, 0.0917, 0.6542], ["O", 0.4962, 0.28, 0.9519], ["O", 0.9737, 0.7931, 0.6154], ["Si", 0.8426, 0.9457, 0.4901], ["Si", 0.4462, 0.9591, 0.6331], ["Nb", 0.9875, 0.9133, 0.5817], ["Si", 0.7943, 0.9117, 0.8502], ["O", 0.6186, 0.6707, 0.4272], ["O", 0.7291, 0.2944, 0.816], ["O", 0.5972, 0.1138, 0.8892], ["O", 0.6226, 0.1248, 0.4274], ["O", 0.1104, 0.2022, 0.7605], ["O", 0.3165, 0.3416, 0.7898], ["O", 0.4786, 0.1239, 0.5258], ["O", 0.1272, 0.4474, 0.8277], ["Si", 0.3717, 0.846, 0.9363], ["Si", 0.0856, 0.1472, 0.8084], ["O", 0.1743, 0.9855, 0.7303], ["O", 0.0781, 0.6531, 0.7028], ["O", 0.6332, 0.624, 0.9846], ["O", 0.7451, 0.2756, 0.5502], ["O", 0.6146, 0.3772, 0.6129], ["O", 0.5269, 0.9158, 0.8167], ["Si", 0.4144, 0.21, 0.6781], ["O", 0.4236, 0.8812, 0.8901], ["O", 0.2788, 0.4854, 0.9616], ["O", 0.3819, 0.305, 0.4595], ["O", 0.5377, 0.6767, 0.5167], ["Si", 0.8632, 0.3756, 0.9255], ["Nb", 0.3886, 0.2737, 0.5166], ["Si", 0.6489, 0.3825, 0.5636], ["O", 0.5328, 0.4803, 0.6847], ["O", 0.2079, 0.1731, 0.835], ["Si", 0.6719, 0.4339, 0.8113], ["O", 0.6722, 0.8753, 0.8762], ["O", 0.7685, 0.0705, 0.5019], ["O", 0.9765, 0.6313, 0.8452], ["O", 0.6233, 0.6705, 0.6373], ["Si", 0.1576, 0.3735, 0.5803], ["O", 0.1118, 0.6243, 0.9894], ["O", 0.9797, 0.4426, 0.466], ["Si", 0.9052, 0.9197, 0.937], ["Si", 0.3431, 0.2262, 0.8213], ["O", 0.2918, 0.1103, 0.4839], ["O", 0.4192, 0.271, 0.8612], ["Si", 0.4496, 0.8065, 0.7135], ["O", 0.3051, 0.7287, 0.5818], ["Nb", 0.8768, 0.2956, 0.71], ["O", 0.3417, 0.5471, 0.5283], ["O", 0.4055, 0.5429, 0.8995], ["O", 0.5711, 0.4562, 0.8485], ["Si", 0.0505, 0.5161, 0.8654], ["O", 0.4749, 0.9597, 0.4608], ["O", 0.7068, 0.7575, 0.5665], ["O", 0.8177, 0.6461, 0.6931], ["O", 0.2818, 0.1799, 0.6979]]}, "structure_after_r2scan": {"lattice_angstrom": [[10.88, 0.0, 0.0], [0.0, 10.88, 0.0], [0.0, 0.0, 31.904]], "sites_fractional": [["Si", 0.0201, 0.0221, 0.4231], ["Si", 0.24, 0.2177, 0.4412], ["Si", 0.0304, 0.5073, 0.4246], ["Si", 0.2386, 0.7088, 0.4277], ["Si", 0.5211, 0.0169, 0.4184], ["Si", 0.7151, 0.234, 0.4213], ["Si", 0.5145, 0.5394, 0.4266], ["Si", 0.7482, 0.7036, 0.4465], ["Si", 0.141, 0.3624, 0.3851], ["Si", 0.3657, 0.1277, 0.3836], ["Si", 0.1328, 0.8702, 0.3883], ["Si", 0.3708, 0.6196, 0.3794], ["Si", 0.6143, 0.3857, 0.3848], ["Si", 0.8721, 0.1292, 0.3833], ["Si", 0.6183, 0.879, 0.3762], ["Si", 0.8749, 0.6253, 0.3894], ["Si", 0.0025, 0.2526, 0.3417], ["Si", 0.2491, 0.9956, 0.3419], ["Si", 0.0005, 0.7507, 0.3444], ["Si", 0.2469, 0.4927, 0.3395], ["Si", 0.4952, 0.2524, 0.3419], ["Si", 0.754, 0.0016, 0.3397], ["Si", 0.4959, 0.7469, 0.3391], ["Si", 0.7505, 0.5029, 0.3432], ["Si", 0.125, 0.125, 0.2984], ["Si", 0.375, 0.375, 0.2984], ["Si", 0.125, 0.625, 0.2984], ["Si", 0.375, 0.875, 0.2984], ["Si", 0.625, 0.125, 0.2984], ["Si", 0.875, 0.375, 0.2984], ["Si", 0.625, 0.625, 0.2984], ["Si", 0.875, 0.875, 0.2984], ["Si", 0.0, 0.0, 0.2558], ["Si", 0.25, 0.25, 0.2558], ["Si", 0.0, 0.5, 0.2558], ["Si", 0.25, 0.75, 0.2558], ["Si", 0.5, 0.0, 0.2558], ["Si", 0.75, 0.25, 0.2558], ["Si", 0.5, 0.5, 0.2558], ["Si", 0.75, 0.75, 0.2558], ["Si", 0.125, 0.375, 0.2131], ["Si", 0.375, 0.125, 0.2131], ["Si", 0.125, 0.875, 0.2131], ["Si", 0.375, 0.625, 0.2131], ["Si", 0.625, 0.375, 0.2131], ["Si", 0.875, 0.125, 0.2131], ["Si", 0.625, 0.875, 0.2131], ["Si", 0.875, 0.625, 0.2131], ["Si", 0.0, 0.25, 0.1705], ["Si", 0.25, 0.0, 0.1705], ["Si", 0.0, 0.75, 0.1705], ["Si", 0.25, 0.5, 0.1705], ["Si", 0.5, 0.25, 0.1705], ["Si", 0.75, 0.0, 0.1705], ["Si", 0.5, 0.75, 0.1705], ["Si", 0.75, 0.5, 0.1705], ["Si", 0.125, 0.125, 0.1279], ["Si", 0.375, 0.375, 0.1279], ["Si", 0.125, 0.625, 0.1279], ["Si", 0.375, 0.875, 0.1279], ["Si", 0.625, 0.125, 0.1279], ["Si", 0.875, 0.375, 0.1279], ["Si", 0.625, 0.625, 0.1279], ["Si", 0.875, 0.875, 0.1279], ["Si", 0.0007, 0.998, 0.0849], ["Si", 0.2464, 0.2548, 0.0841], ["Si", 0.0006, 0.4979, 0.0857], ["Si", 0.2524, 0.7523, 0.0847], ["Si", 0.4954, 0.0009, 0.0858], ["Si", 0.7564, 0.2487, 0.0832], ["Si", 0.5004, 0.4962, 0.0847], ["Si", 0.7519, 0.7501, 0.0877], ["Si", 0.1033, 0.3602, 0.0418], ["Si", 0.3745, 0.1279, 0.0417], ["Si", 0.1277, 0.8793, 0.0412], ["Si", 0.3712, 0.6191, 0.0428], ["Si", 0.63, 0.374, 0.0409], ["Si", 0.8786, 0.1161, 0.0397], ["Si", 0.6204, 0.8672, 0.0476], ["Si", 0.8741, 0.6284, 0.0449], ["Si", 0.9948, 0.1523, 0.9784], ["Si", 0.2341, 0.0243, 0.9985], ["Si", 0.0142, 0.7343, 0.0023], ["Si", 0.2082, 0.5156, 0.008], ["Si", 0.5288, 0.222, 0.0008], ["Si", 0.7226, 0.0029, 0.0046], ["Si", 0.528, 0.721, 0.005], ["Si", 0.7374, 0.5234, 0.0014], ["O", 0.4261, 0.5139, 0.6061], ["Si", 0.8138, 0.1603, 0.8071], ["O", 0.1435, 0.5633, 0.8968], ["O", 0.3106, 0.6956, 0.7221], ["Si", 0.5245, 0.8288, 0.8603], ["Si", 0.4174, 0.6033, 0.4903], ["O", 0.1953, 0.499, 0.5955], ["O", 0.09, 0.2847, 0.6197], ["O", 0.9054, 0.627, 0.7646], ["Si", 0.9997, 0.1796, 0.6368], ["O", 0.9775, 0.0313, 0.9481], ["O", 0.3241, 0.7093, 0.4713], ["O", 0.0355, 0.1479, 0.6871], ["O", 0.5186, 0.6826, 0.8496], ["O", 0.7729, 0.0257, 0.8243], ["O", 0.1745, 0.3003, 0.4835], ["Si", 0.2385, 0.4547, 0.8007], ["Si", 0.798, 0.2088, 0.5067], ["O", 0.3902, 0.2977, 0.6441], ["O", 0.1339, 0.8629, 0.5569], ["O", 0.0478, 0.3909, 0.5458], ["O", 0.3081, 0.945, 0.6056], ["O", 0.3947, 0.1034, 0.79], ["Si", 0.2683, 0.5731, 0.9236], ["Si", 0.173, 0.6512, 0.7365], ["O", 0.7553, 0.8498, 0.4606], ["Si", 0.924, 0.5812, 0.7176], ["O", 0.2916, 0.9537, 0.957], ["O", 0.4363, 0.9043, 0.741], ["O", 0.6934, 0.5017, 0.5539], ["O", 0.6273, 0.112, 0.9904], ["O", 0.5427, 0.8868, 0.6024], ["O", 0.8131, 0.4746, 0.9601], ["Si", 0.5687, 0.3614, 0.7194], ["Si", 0.037, 0.3371, 0.4987], ["O", 0.412, 0.8276, 0.6657], ["O", 0.7268, 0.3181, 0.9066], ["O", 0.5168, 0.3506, 0.5338], ["O", 0.7543, 0.5271, 0.8142], ["O", 0.9502, 0.1888, 0.8264], ["O", 0.9333, 0.4286, 0.7162], ["Si", 0.4073, 0.9556, 0.7875], ["Si", 0.4863, 0.4108, 0.6355], ["O", 0.4844, 0.8028, 0.9648], ["Si", 0.317, 0.5647, 0.5765], ["O", 0.1895, 0.5177, 0.7579], ["O", 0.9462, 0.2198, 0.5045], ["O", 0.8087, 0.7793, 0.8189], ["O", 0.3522, 0.899, 0.527], ["Nb", 0.5616, 0.2479, 0.8992], ["O", 0.9664, 0.9645, 0.467], ["O", 0.9367, 0.2649, 0.9511], ["Si", 0.1479, 0.8965, 0.7763], ["Si", 0.452, 0.5516, 0.8531], ["O", 0.4889, 0.2365, 0.716], ["O", 0.7168, 0.8262, 0.6548], ["Si", 0.6424, 0.7789, 0.6118], ["O", 0.8717, 0.8819, 0.5357], ["O", 0.8353, 0.1641, 0.7557], ["O", 0.583, 0.4177, 0.766], ["O", 0.8869, 0.9015, 0.8876], ["Si", 0.6732, 0.6343, 0.5326], ["O", 0.1138, 0.1325, 0.433], ["O", 0.2649, 0.2868, 0.5626], ["O", 0.1264, 0.6146, 0.4404], ["O", 0.0523, 0.9791, 0.8035], ["O", 0.7663, 0.9304, 0.9619], ["Si", 0.6763, 0.6976, 0.6796], ["Si", 0.8552, 0.6392, 0.8118], ["O", 0.9435, 0.4203, 0.8908], ["O", 0.3431, 0.547, 0.8186], ["O", 0.7447, 0.2888, 0.4682], ["O", 0.7075, 0.3238, 0.706], ["Si", 0.1474, 0.1106, 0.7196], ["O", 0.2791, 0.7174, 0.935], ["O", 0.1455, 0.1402, 0.9837], ["Si", 0.2782, 0.8518, 0.567], ["O", 0.9626, 0.7886, 0.9574], ["O", 0.2764, 0.8989, 0.8013], ["O", 0.5687, 0.7143, 0.7154], ["O", 0.7654, 0.6385, 0.4928], ["O", 0.9926, 0.0597, 0.6083], ["O", 0.8665, 0.2362, 0.6497], ["O", 0.118, 0.7545, 0.7685], ["Si", 0.397, 0.0144, 0.5001], ["O", 0.4601, 0.0665, 0.6555], ["O", 0.493, 0.2724, 0.9532], ["O", 0.9528, 0.7888, 0.6173], ["Si", 0.8376, 0.9394, 0.4902], ["Si", 0.4332, 0.9367, 0.6328], ["Nb", 0.9814, 0.8997, 0.5811], ["Si", 0.7842, 0.8949, 0.8512], ["O", 0.6129, 0.6594, 0.4303], ["O", 0.7182, 0.2763, 0.8168], ["O", 0.6023, 0.098, 0.8976], ["O", 0.618, 0.1235, 0.4312], ["O", 0.1055, 0.1812, 0.7619], ["O", 0.3063, 0.325, 0.7923], ["O", 0.4666, 0.1176, 0.5286], ["O", 0.1207, 0.4315, 0.8309], ["Si", 0.3652, 0.838, 0.9376], ["Si", 0.076, 0.1275, 0.8094], ["O", 0.1565, 0.9654, 0.7303], ["O", 0.0594, 0.6313, 0.7027], ["O", 0.6298, 0.6218, 0.9867], ["O", 0.742, 0.2627, 0.5501], ["O", 0.6051, 0.3547, 0.6115], ["O", 0.5129, 0.9054, 0.8173], ["Si", 0.4025, 0.1871, 0.6778], ["O", 0.415, 0.8702, 0.891], ["O", 0.2678, 0.4782, 0.9622], ["O", 0.3786, 0.3031, 0.4582], ["O", 0.5314, 0.659, 0.5183], ["Si", 0.8539, 0.3672, 0.9275], ["Nb", 0.374, 0.2666, 0.5151], ["Si", 0.6405, 0.3659, 0.562], ["O", 0.5219, 0.456, 0.6834], ["O", 0.1972, 0.1546, 0.8369], ["Si", 0.6586, 0.415, 0.8104], ["O", 0.6605, 0.859, 0.8762], ["O", 0.7648, 0.0651, 0.5009], ["O", 0.9646, 0.6135, 0.8443], ["O", 0.6082, 0.6487, 0.6364], ["Si", 0.1494, 0.3634, 0.5812], ["O", 0.1087, 0.6216, 0.9923], ["O", 0.9794, 0.438, 0.4672], ["Si", 0.8972, 0.9113, 0.9385], ["Si", 0.3325, 0.2046, 0.8215], ["O", 0.2895, 0.1086, 0.4836], ["O", 0.4191, 0.2371, 0.8603], ["Si", 0.432, 0.7807, 0.7126], ["O", 0.3123, 0.7124, 0.5796], ["Nb", 0.8664, 0.2713, 0.7087], ["O", 0.3359, 0.5274, 0.5267], ["O", 0.3908, 0.5298, 0.898], ["O", 0.5553, 0.4409, 0.8468], ["Si", 0.0417, 0.5047, 0.8668], ["O", 0.473, 0.9555, 0.4621], ["O", 0.7016, 0.7397, 0.5677], ["O", 0.798, 0.6213, 0.6934], ["O", 0.2698, 0.1557, 0.6972]]}, "definitions": "The barrier for holes is the channel's valence edge less the insulator's, and that for electrons is the insulator's conduction edge less the channel's. By our own rule, the glass's valence edge passes over one filled level for every 20 anions, which in oxides usually puts it 0.2 to 0.7 eV under the highest, and with nitrogen can put it further. Its conduction edge passes over up to as many empty levels that are spread over fewer than ten atoms.", "run_times": ["r²SCAN and HSE06 on the channel's crystal in our DFT code (8 atoms): 26 s on 16 vCPUs (Intel Xeon).", "melt, quench and vibrations of the glass with PET-MAD, 6 runs (113 atoms): 2,603 to 3,051 s each on 4 vCPUs (AMD EPYC).", "r²SCAN relaxation of the glass in our DFT code, 6 runs (113 atoms): 96 to 999 s each on 16 vCPUs (AMD EPYC, Intel Xeon).", "levels of the glass in our DFT code, once with HSE06 and twice with dielectric-dependent PBE0, 6 runs (113 atoms): 192 to 512 s each on 16 vCPUs (AMD EPYC, Intel Xeon).", "melt and quench of the insulator on the channel with PET-MAD, 10 runs (229 atoms): 952 to 2,413 s each on 16 vCPUs (AMD EPYC).", "r²SCAN relaxation of the stack in our DFT code, 10 runs (229 atoms): 85 to 433 s each on 16 vCPUs (AMD EPYC, Intel Xeon)."]}